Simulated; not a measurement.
{"formula": "Sr3PdSn3", "space_group": "C2/m", "property": "orbital make-up of the electronic states", "method": {"name": "r²SCAN, with Löwdin's projections of the states", "program": "our DFT code", "known_error": "In our tests on 61 crystals, our DFT code and VASP agreed within 0.05 eV on a centre and 1 point on a share nine times in ten, but another choice of orbitals often changes a share by 10 to 60% of itself, and typically moves a centre by 0.1 eV, or by 0.3 for an early metal's d and 0.7 for a metal's p."}, "notes": ["Our DFT code projects the states on free atoms' orbitals, made orthogonal by Löwdin's method, and our own script averages over energy, so counts and shares are approximate.", "A shell's centre is the mean energy of the middle 80% of its filled states, over all its element's atoms, and its marks are the means around their 10% and 90% points. Its count includes its share of the bonds, so a formally empty shell has one too.", "Energies are from the Fermi level, and states are counted down to −12 eV, or −17 for Sn 5s and Sn 5p. A shell may have gaps between its marks, so its centre is a mean and needn't be a level. Weight in a distant band can pull a mark far out, and the centre too.", "Densities of states are of both spins, and are converged to about 5%, except beside narrow peaks and in dips. Those at the Fermi level are averaged over about 0.1 eV, so beside a steep edge they take in its tail.", "The rest of the states lies in shells that aren't named, such as most elements' outer s, or in no orbital, as between the atoms. Most metals' empty p shells aren't projected on, so their neighbours' counts and shares take in part of that weight.", "The empty d shell of Sr is projected on for the shares, and not for the counts.", "The d shell of Sr is wide enough to take in part of the neighbours' states, so its weight at the Fermi level can be too high.", "These states are calculated without spin–orbit coupling, which would split Sn 5p."], "structure": {"cell": {"a": 11.802, "b": 4.87, "c": 15.872, "beta": 110.13}, "sites": [["Sr", "4i", 0.0314, 0, 0.3851], ["Sr", "4i", 0.0986, 0, 0.9195], ["Sr", "4i", 0.245, 0, 0.2357], ["Pd", "4i", 0.2534, 0, 0.6021], ["Sn", "4i", 0.353, 0, 0.4614], ["Sn", "4i", 0.3877, 0, 0.922], ["Sn", "4i", 0.4578, 0, 0.76]], "relaxed_in": "r²SCAN", "starting_structure": "a calculated one from the Alexandria database"}, "values": {"filled_shells": {"Pd 4d": {"electrons_per_atom": 9.5, "centre_eV": -2.78, "lower_mark_eV": -3.5, "upper_mark_eV": -1.7}, "Sn 5s": {"electrons_per_atom": 1.6, "centre_eV": -7.14, "lower_mark_eV": -8.6, "upper_mark_eV": -3.7}, "Sn 5p": {"electrons_per_atom": 3.5, "centre_eV": -1.82, "lower_mark_eV": -4.2, "upper_mark_eV": -0.4}}, "states_at_the_fermi_level_per_eV_per_atom": 0.35, "mean_states_per_eV_per_atom_in_ranges_from_the_fermi_level": {"−1.5 to 0 eV": 0.63, "−0.3 to 0 eV": 0.44, "0 to 0.3 eV": 0.38, "0 to 1.5 eV": 0.42}, "shares_at_the_fermi_level_percent": {"Sn 5p": 47, "Sr 4d": 34, "Pd 4d": 11, "Sn 5s": 3, "the rest": 6}, "states_at_the_fermi_level_per_eV_per_atom_of_its_element": {"Sr 4d": 0.27, "Pd 4d": 0.27, "Sn 5s": 0.021, "Sn 5p": 0.38}}, "ground_state": {"method": "r²SCAN", "program": "our DFT code", "energy_above_hull_meV_per_atom": 17, "magnetic_order": "none"}, "notes_on_the_results": {"notes": ["Within 1.5 eV of the Fermi level the density of states, per eV and atom and averaged over about 0.1 eV, is highest (0.79) at −1.15 eV. Within 1.5 eV of the Fermi level it is lowest (0.26) at +0.60 eV."]}, "run_times": {"this_property": ["Our DFT code, r²SCAN single point with density of states, 2 runs (14 atoms, 8×8×8 k-mesh, 15×15×15 k-mesh for the density of states): 4.0 to 4.4 min each on 16 vCPUs (AMD EPYC).", "Of these, the runs added for the analysis of the shells (methods run: r²SCAN) used 64 vCPU-minutes.", "Of these, the runs added for the analysis of the Fermi level (methods run: r²SCAN) used 70 vCPU-minutes.", "A calculation may also rest on runs that weren't added for it."]}}